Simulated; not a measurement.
{"formula": "CaAg(CO3)2", "space_group": "C2/c", "property": "magnetic ordering temperature, exchange couplings and magnons", "method": {"name": "r²SCAN fit to collinear orders' energies, with a classical Monte Carlo", "program": "The DFT code and UppASD 6.0.2", "known_error": "Our tests had too few crystals with such spins to give its error."}, "notes": ["These values belong to the calculated collinear order, which may well not be the real one, and another order would have others.", "The couplings are from the energies of collinear orders, with the relaxed crystal held. 14 runs were made, in cells of up to 40 atoms. The k-meshes have 40 to 80 points.", "The model leaves out anisotropy, which can hold a collinear order against a small gain.", "The Curie–Weiss temperature is much rougher than an ordering temperature, and can have the wrong sign where couplings compete.", "A coupling's neighbours are the number of such pairs that an atom of its first site has, on average.", "With the same couplings, quantum spins S would have mean-field and Curie–Weiss temperatures (S + 1)/S times as large as these classical ones.", "The remaining notes are on the crystal's structure and ground state.", "r²SCAN can choose the wrong magnetic order, or give one to a crystal that really has none."], "caution": "Some of these results are doubtful; see the notes after them.", "values": {"neel_temperature_K": null, "mean_field_temperature_K": null, "curie_weiss_temperature_K": -161, "model_keeps_the_order": false, "magnon_bandwidth_meV": null, "mean_spins_with_what_they_induce_μB": {"Ag": 0.9}, "chief_couplings": [{"pair": "Ag–Ag", "distance_Å": 3.91, "neighbours": 2, "spins": "opposed", "J_meV": -19.4}, {"pair": "Ag–Ag", "distance_Å": 5.12, "neighbours": 2, "spins": "parallel", "J_meV": -0.11}, {"pair": "Ag–Ag", "distance_Å": 6.33, "neighbours": 2, "spins": "parallel", "J_meV": -0.7}, {"pair": "Ag–Ag", "distance_Å": 6.45, "neighbours": 2, "spins": "parallel", "J_meV": -0.37}, {"pair": "Ag–Ag", "distance_Å": 6.48, "neighbours": 4, "spins": "opposed", "J_meV": -0.13}]}, "structure": {"cell": {"a": 7.992, "b": 10.203, "c": 6.332, "beta": 107.69}, "sites": [["Ag", "4e", 0, 0.1122, 0.25], ["Ca", "4e", 0, 0.5944, 0.25], ["C", "8f", 0.2464, 0.1504, 0.7335], ["O", "8f", 0.1263, 0.4089, 0.1277], ["O", "8f", 0.1287, 0.0783, 0.5974], ["O", "8f", 0.2335, 0.2751, 0.7286]], "relaxed_in": "r²SCAN", "starting_structure": "a calculated one from the Alexandria database"}, "ground_state": {"method": "r²SCAN", "program": "dft", "energy_above_hull_meV_per_atom": 35, "magnetic_order": "antiferromagnetic"}, "notes_on_the_results": {"notes": ["They are fitted to E = −Σ J e·e over pairs of unit vectors, so a positive J favours parallel spins. There are 5 couplings, out to 6.5 Å, which take in those of longer bonds. The fit misses the energies by 0.10 meV per spin, where those energies span 40 meV per spin. Divalent silver is like divalent copper, for which KCuF₃ came out over four times too warm, and it has hardly been tested here.", "All of one atom's couplings add up to: Ag +37.1 meV. In such a sum each counts as positive where it favours this order. In the model, parallel spins lie 39 meV per spin above this order, with the structure held.", "Cooled in UppASD, the model ends in another collinear order, 0.42 meV per spin below this order. That gain is 2.2% of the cooled state's energy. In that state the Ag–Ag pairs at 6.45 Å that are parallel in this order have a mean cosine of −1.00, and the Ag–Ag pairs at 6.48 Å that are opposed in this order have a mean cosine of +1.00.", "In a classical Monte Carlo (UppASD) the cooled state orders at 21 K, against 147 K in mean field. Since that state isn't the collinear order that was calculated, neither of its temperatures is given as a value. In one direction its order has next to no stiffness, since its layers or chains are hardly coupled or since couplings cancel, and a lone layer or chain of such spins never quite orders. So the Monte Carlo's figure is only an estimate: the temperature at which the order spreads across the finite sample that was simulated, or across one of its layers. Whether and where the real crystal orders would depend on its anisotropy and on quantum fluctuations, which are left out.", "The remaining notes are on the crystal's structure and ground state.", "Without a U, the gap in r²SCAN of a compound with moments on an open d shell can be several times too narrow."]}, "run_times": {"this_property": ["r²SCAN single point, 14 runs (spin-polarised): from 11 s (20 atoms, 80 k-points) to 32 s (40 atoms, 45 k-points) on 16 vCPUs (AMD EPYC), summing to 5.0 min.", "UppASD, classical Heisenberg Monte Carlo temperature scan with the model's ground state (4 spins and 24 couplings per cell, supercells of some thousands of spins): 26 s on 16 vCPUs (AMD EPYC).", "Together these used 87 vCPU-minutes."]}}